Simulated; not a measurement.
{"formula": "Sc3ZrCu8", "space_group": "P3m1", "property": "optical response and colour of a metal", "method": {"name": "r²SCAN", "program": "dft", "known_error": "In our tests on 21 metals, its reflectance near 633 nm missed the measured one by 4 percentage points in the median, but by 19 to 28 in copper, TiN and AuAl₂, and in an earlier test by 38 in VN."}, "notes": ["The spectrum is that of independent particles, without local fields or spin–orbit coupling. The free electrons' damping isn't calculated, but taken as 0.1 eV. The transitions between bands are smeared by 0.1 eV, and their lifetimes, which would smooth peaks and dips, are left out.", "A reflectance is a flat surface's at normal incidence, and the colour is that of its mirror reflection in daylight. They and ε are means over polarisations. The film is free-standing and has that mean ε, and the sunlight is AM1.5G. The sphere is far smaller than the wavelength, and a value for a range is a mean over photon energy.", "r²SCAN puts the filled d bands of Cu too high, so any transitions from them begin too low, in a true metal by some tenths of an eV.", "The lowest plasmon is taken as the first energy at which ε₁ rises through zero with an ε₂ under 2, or under 5 if that zero is sharp. The strongest peak of energy loss can lie far higher. Over 8 eV ε₁ often grazes zero, so the plasmon can be many eV wide, and another zero could have counted. Its energy hasn't been tested against measurement."], "structure": {"cell": {"a": 5.012, "c": 8.132}, "sites": [["Sc", "1a", 0, 0, 0], ["Sc", "1a", 0, 0, 0.3892], ["Sc", "1b", "1/3", "2/3", 0.4928], ["Zr", "1b", "1/3", "2/3", 0.8827], ["Cu", "1c", "2/3", "1/3", 0.441], ["Cu", "1c", "2/3", "1/3", 0.9408], ["Cu", "3d", 0.499, 0.501, 0.1905], ["Cu", "3d", 0.8346, 0.1654, 0.6911]], "relaxed_in": "r²SCAN", "starting_structure": "a calculated one from the Alexandria database"}, "values": {"unscreened_plasma_energy_of_free_electrons_eV": 3.44, "least_unscreened_plasma_energy_over_polarisations_eV": 2.98, "polarisation_of_plasmon_and_onset": "across c", "lowest_plasmon_eV": 13.13, "interband_onset_eV": null, "reflectance_percent": {"450 nm": 49, "550 nm": 57, "633 nm": 56, "650 nm": 58}, "permittivity_at_633_nm": {"ε1": -4.9, "ε2": 15}, "interband_ε2": {"0.5 eV": 99, "0.75 eV": 62, "1 eV": 46, "1.25 eV": 34, "1.5 eV": 23, "2 eV": 15, "3 eV": 11, "5 eV": 6.8}, "plasmonic_quality_−ε1/ε2_at_633_nm": 0.33, "colour_CIELAB": {"L*": 79, "a*": -3, "b*": 5, "C*": 6}, "sunlight_absorbed_by_an_opaque_piece_percent": 36, "daylight_through_a_10_nm_film_percent": 28, "width_of_hyperbolic_range_eV": 0.0, "absorption_of_a_small_sphere_in_water_um2_per_um3": {"400 to 700 nm": 20, "700 to 1350 nm": 4.6}, "mean_interband_ε2_from_800_to_2500_nm": 49}, "ground_state": {"method": "r²SCAN", "program": "dft", "energy_above_hull_meV_per_atom": 30, "magnetic_order": "none"}, "notes_on_the_results": {"notes": ["The free electrons' plasma energy is 3.44 eV (3.6 across c and 3.0 along c). The plasmon is given for light polarised across c, where the crystal conducts best. With the transitions between bands, the lowest plasmon lies at 13.13 eV, where that polarisation's ε₁ rises through zero and ε₂, with the free electrons' part, is 1.1.", "Up to 8 eV, the mean ε₂ of the transitions between bands has a local peak of 5.9 at 6.9 eV. For light polarised across c, the ε₂ of the transitions between bands is already over 1 at 0.3 eV, the lowest energy that is looked at, so no onset is given. A clear window, in which it stays under 1 just above the plasmon, is looked for only where the plasmon lies under 5 eV.", "At 633 nm, depending on the polarisation, it reflects 58% across c and 53% along c, a contrast of 5 points.", "The absorption of a small sphere of it in water has no strong, clear peak between 0.5 and 5 eV, but rises to 79 μm² per μm³ by 5 eV. The sphere's plasmon needs ε₁ near −3.5 and a small ε₂.", "From 6.32 eV to 6.83 eV, ε₁ is negative for one polarisation and positive for another. But to count as hyperbolic it has to be larger in size than ε₂ in both, and no such range is 0.05 eV wide. Within that stretch it comes nearest at 6.69 eV, where ε is −1.0 + 5.1i across c and 1.3 + 6.3i along c."]}, "run_times": {"this_property": ["r²SCAN single point with independent-particle optics (12 atoms, 450 k-points, 177 bands, k·p interpolation between the k-points): 2.3 min on 4 vCPUs (AMD EPYC)."]}}